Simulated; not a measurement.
{"material": "amorphous SiO₂/largely crystalline HfO₂ with an oxide layer of 50% La and 50% Li", "family": "dipole layers between amorphous silica and largely crystalline hafnia", "design": {"dopant": "La", "codopant": "Li", "share": 50}, "added_cations_1e14_per_cm2": {"La": 3.63, "Li": 3.63}, "method": "Learned potentials made this structure. NEP89 quenched the two films, and PET-MAD relaxed them, and then, with every mass set to 25 u, melted the middle of the stack at 5000 K, held it at 3200 K for 4.5 ps, cooled it to 1400 K in 9 ps and then to 100 K, and relaxed it. r²SCAN at 500 eV (PAW, Γ point, dipole correction) then relaxed it for up to 12 steps, towards 0.12 eV/Å. Atoms tagged 0 stayed where the potentials put them, and those tagged 2 moved as one body. The undoped stacks' and crystalline oxides' values were calculated beforehand in the DFT code, with the same PAW files. A threshold shift is the vacuum step of a blank, which is the same stack with a layer of HfO₂, less this stack's.", "check_against_measurements": "This method missed its check: for six elements, differences between mean shifts were 0.32 V off, where 0.25 was allowed and predicting no change gives 0.44. That supports a large change's direction, and not its size. The other quantities are unchecked. No measured shift was compared for Li.", "limits": "There is no silicon channel, gate metal or fixed charge, and the layer was put at the interface by hand. The potentials have no explicit long-range electrostatics. PET-MAD's energies favour large dipoles more than r²SCAN's do, so it probably exaggerates differences between layers. The slab's free faces can set its gap. The melt's height is fixed by an assumed volume for each oxide, which the added thickness mostly repeats.", "note": "This is one small glass. Its step scatters from glass to glass by 0.6 to 1.2 V, depending on the layer, so only the mean of many is a prediction. A state's shares are as the DFT code divides it among the atoms, and another division would give other shares.", "zero_of_the_shifts": "The blank only adds HfO₂ to HfO₂, which should shift nothing, yet its vacuum step lies 0.26 ± 0.05 V from that of the stack with no layer, for an unknown cause. So the zero of these shifts is unsure by about that much, and those from the blank were mostly more negative than the measured ones.", "threshold_shift_of_all_cells_V": {"mean": -0.989, "standard_error": 0.079, "cells": 128, "mean_from_the_stack_with_no_layer": -0.724}, "r2SCAN": {"vacuum_step_hafnia_less_silica_eV": -0.07, "slab_gap_eV": 4.123, "highest_filled_state_shares": {"O": 0.95, "Si": 0.0, "Hf": 0.05, "La": 0.0, "Li": 0.0}, "lowest_empty_state_shares": {"O": 0.6, "Si": 0.37, "Hf": 0.0, "La": 0.01, "Li": 0.01}, "threshold_shift_V": -1.548, "largest_force_left_eV_per_angstrom": 0.105, "dopants": {"La": {"effective_coordination_number": 5.31, "oxygen_bond_angstrom": 2.449, "share_of_its_oxygens_on_Si": 0.32, "share_of_its_oxygens_on_Hf": 0.79}, "Li": {"effective_coordination_number": 3.03, "oxygen_bond_angstrom": 1.963, "share_of_its_oxygens_on_Si": 0.92, "share_of_its_oxygens_on_Hf": 0.15}}, "Si_O_Si_bridges": 41, "oxygens_on_one_Si": 14, "O_O_bonds": 0}, "structure_from_the_learned_potentials": {"cell_angstrom": [10.5, 10.5, 29.0], "elements": "O O O O O O Si Si O Si Si O Si Si O O O Si O O O O O Si O Si O O O O O O Si O O Si Si Si O Si O O O O Si O O O Si O O Si Si Si O Si O O O Si O Si O O O Si O O O Si O O O Hf O Hf O O Hf O O O O O Hf Hf O O O O O O Hf O Hf O O O O Hf O O O O O O Hf Hf Hf Hf O O Hf O O O Hf Hf O O O Hf O O O Hf Hf Hf O Hf O O O Hf Hf O O Hf O O O O O Hf La O La O O Li O Li La O O La Li O Li O", "tags": "0100101101011100000011111000011001011101100101010000111000100011111111112112211222121222121121121111222111121211222221222121222221211211121121111111111111111111", "positions_angstrom": [[6.141, 8.973, 7.647], [1.164, 7.839, 12.788], [9.391, 1.949, 9.407], [10.166, 5.298, 6.601], [1.2, 8.005, 10.275], [6.963, 2.756, 8.759], [8.334, 3.208, 9.566], [10.19, 2.943, 14.689], [1.742, 6.793, 5.829], [4.672, 8.674, 10.782], [8.683, 5.002, 7.207], [1.146, 2.973, 13.826], [7.705, 3.666, 12.739], [5.615, 10.222, 14.699], [5.403, 3.307, 6.802], [3.148, 7.397, 8.006], [1.824, 9.548, 8.33], [3.17, 6.574, 6.601], [3.683, 3.306, 8.779], [4.172, 9.455, 9.396], [6.015, 9.448, 11.149], [10.175, 4.049, 15.886], [9.662, 6.338, 11.635], [3.931, 3.185, 10.458], [4.827, 7.074, 10.59], [0.199, 6.823, 6.351], [8.494, 9.266, 6.923], [4.538, 7.1, 5.873], [6.724, 8.22, 5.352], [2.504, 3.239, 11.364], [1.508, 5.321, 12.598], [7.877, 6.436, 6.986], [0.592, 8.653, 8.917], [4.878, 4.445, 10.966], [10.077, 9.801, 9.4], [9.017, 0.372, 9.948], [1.726, 8.851, 11.609], [7.552, 9.596, 12.457], [7.638, 0.006, 9.161], [8.042, 6.467, 11.783], [7.644, 7.932, 12.274], [3.407, 5.007, 6.853], [8.854, 4.558, 8.78], [10.145, 6.347, 14.257], [5.357, 8.448, 6.29], [6.378, 3.062, 13.424], [4.016, 9.436, 6.632], [1.394, 10.37, 11.7], [8.147, 7.855, 6.141], [7.968, 3.675, 6.522], [6.979, 1.038, 6.814], [7.304, 10.127, 7.635], [2.212, 3.87, 12.898], [5.577, 5.717, 10.219], [5.248, 3.573, 18.614], [4.506, 4.257, 7.768], [0.11, 7.644, 7.753], [5.345, 5.358, 8.682], [8.474, 0.092, 11.457], [3.329, 9.028, 8.08], [9.567, 7.525, 5.373], [6.842, 2.643, 7.15], [7.967, 3.353, 11.15], [9.017, 3.295, 13.613], [3.384, 8.644, 11.812], [6.789, 0.364, 17.371], [4.511, 1.752, 10.87], [3.617, 3.904, 13.646], [7.159, 5.984, 10.504], [0.313, 6.438, 12.812], [2.88, 6.674, 14.898], [6.352, 10.457, 13.26], [10.381, 3.631, 23.646], [4.421, 7.097, 15.941], [8.872, 7.999, 16.332], [10.379, 10.322, 22.121], [5.13, 9.204, 21.834], [3.378, 2.457, 19.596], [4.964, 6.42, 19.404], [5.129, 6.482, 21.635], [5.13, 3.952, 21.825], [6.878, 3.632, 23.644], [3.303, 5.198, 19.944], [8.629, 9.207, 21.828], [5.355, 1.744, 19.612], [6.879, 5.07, 22.115], [10.382, 6.438, 23.586], [10.377, 1.188, 23.598], [6.855, 0.105, 20.044], [1.628, 9.202, 21.829], [9.132, 2.972, 18.685], [4.395, 5.752, 17.545], [1.629, 7.73, 23.218], [5.257, 0.21, 17.917], [3.295, 3.944, 18.122], [8.63, 3.957, 21.832], [8.602, 9.599, 13.788], [7.031, 1.834, 17.948], [6.826, 3.977, 16.334], [3.861, 9.264, 18.467], [5.137, 1.231, 21.637], [8.629, 6.484, 21.632], [3.376, 8.878, 23.648], [0.623, 9.621, 15.614], [3.411, 10.483, 20.057], [3.092, 8.341, 16.903], [5.179, 3.83, 15.035], [1.629, 2.483, 23.223], [7.238, 3.968, 18.384], [5.129, 7.731, 23.221], [0.111, 5.145, 19.902], [6.854, 0.187, 15.755], [10.382, 5.068, 22.115], [3.38, 6.435, 23.59], [1.634, 6.479, 21.632], [10.378, 8.879, 23.645], [3.379, 10.316, 22.12], [1.783, 1.199, 19.437], [6.879, 6.438, 23.589], [6.88, 8.88, 23.647], [8.63, 1.236, 21.637], [10.453, 4.271, 17.989], [1.631, 3.95, 21.828], [10.081, 1.465, 15.322], [3.381, 3.629, 23.645], [3.38, 5.068, 22.115], [8.629, 7.734, 23.217], [5.131, 2.484, 23.219], [3.382, 1.187, 23.59], [8.484, 1.249, 19.568], [1.626, 1.23, 21.64], [6.802, 5.584, 19.683], [3.286, 7.742, 19.653], [6.88, 10.322, 22.122], [9.175, 9.927, 15.585], [10.364, 0.418, 19.888], [8.704, 5.482, 17.728], [8.63, 2.484, 23.224], [5.598, 8.033, 18.379], [0.29, 7.725, 18.61], [6.884, 1.189, 23.597], [2.338, 0.184, 17.808], [1.688, 5.438, 17.768], [1.594, 6.546, 19.54], [1.015, 7.438, 16.108], [4.372, 0.741, 14.724], [8.534, 7.683, 18.765], [3.721, 3.151, 16.309], [7.632, 5.321, 12.905], [2.513, 1.167, 11.27], [7.037, 2.748, 20.171], [3.013, 6.912, 13.084], [8.118, 5.843, 15.405], [1.383, 2.77, 18.08], [5.604, 5.752, 14.918], [2.18, 1.013, 15.72], [5.718, 0.518, 10.074], [5.333, 8.686, 15.058], [5.305, 1.566, 12.677], [8.234, 10.177, 17.789]]}, "structure_after_r2SCAN": {"cell_angstrom": [10.5, 10.5, 29.0], "elements": "O O O O O O Si Si O Si Si O Si Si O O O Si O O O O O Si O Si O O O O O O Si O O Si Si Si O Si O O O O Si O O O Si O O Si Si Si O Si O O O Si O Si O O O Si O O O Si O O O Hf O Hf O O Hf O O O O O Hf Hf O O O O O O Hf O Hf O O O O Hf O O O O O O Hf Hf Hf Hf O O Hf O O O Hf Hf O O O Hf O O O Hf Hf Hf O Hf O O O Hf Hf O O Hf O O O O O Hf La O La O O Li O Li La O O La Li O Li O", "tags": "0100101101011100000011111000011001011101100101010000111000100011111111112112211222121222121121121111222111121211222221222121222221211211121121111111111111111111", "positions_angstrom": [[6.141, 8.973, 7.647], [1.131, 7.962, 12.734], [9.391, 1.949, 9.407], [10.166, 5.298, 6.601], [1.244, 8.021, 10.254], [6.963, 2.756, 8.759], [8.336, 3.209, 9.558], [10.242, 3.168, 14.608], [1.742, 6.793, 5.829], [4.673, 8.67, 10.777], [8.683, 5.002, 7.207], [1.205, 3.129, 13.741], [7.755, 3.768, 12.696], [5.742, 10.471, 14.521], [5.403, 3.307, 6.802], [3.148, 7.397, 8.006], [1.824, 9.548, 8.33], [3.17, 6.574, 6.601], [3.683, 3.306, 8.779], [4.172, 9.455, 9.396], [6.042, 9.387, 11.116], [10.273, 4.323, 15.725], [9.673, 6.449, 11.472], [3.953, 3.215, 10.444], [4.74, 7.054, 10.601], [0.199, 6.823, 6.351], [8.494, 9.266, 6.923], [4.538, 7.1, 5.873], [6.724, 8.22, 5.352], [2.507, 3.314, 11.293], [1.491, 5.447, 12.434], [7.877, 6.436, 6.986], [0.592, 8.653, 8.917], [4.938, 4.44, 10.944], [10.077, 9.801, 9.4], [9.032, 0.388, 9.921], [1.744, 8.933, 11.565], [7.608, 9.679, 12.424], [7.638, 0.006, 9.161], [8.063, 6.565, 11.705], [7.71, 8.002, 12.305], [3.407, 5.007, 6.853], [8.854, 4.558, 8.78], [10.111, 6.486, 14.106], [5.357, 8.448, 6.29], [6.41, 3.21, 13.374], [4.016, 9.436, 6.632], [1.406, 10.451, 11.601], [8.147, 7.855, 6.141], [7.968, 3.675, 6.522], [6.979, 1.038, 6.814], [7.304, 10.127, 7.635], [2.231, 4.026, 12.787], [5.572, 5.747, 10.213], [5.388, 4.006, 18.383], [4.506, 4.257, 7.768], [0.11, 7.644, 7.753], [5.345, 5.358, 8.682], [8.53, 0.136, 11.42], [3.329, 9.028, 8.08], [9.567, 7.525, 5.373], [6.842, 2.643, 7.15], [7.954, 3.408, 11.113], [9.097, 3.377, 13.482], [3.386, 8.704, 11.803], [6.921, 0.767, 17.149], [4.498, 1.774, 10.866], [3.648, 4.164, 13.486], [7.139, 6.114, 10.446], [0.297, 6.558, 12.675], [2.924, 6.933, 14.688], [6.435, 10.677, 13.063], [10.538, 4.099, 23.378], [4.46, 7.428, 15.696], [9.045, 8.332, 16.225], [10.536, 10.789, 21.853], [5.287, 9.671, 21.566], [3.524, 2.876, 19.36], [5.11, 6.847, 19.148], [5.286, 6.949, 21.366], [5.287, 4.419, 21.556], [7.034, 4.1, 23.376], [3.453, 5.627, 19.684], [8.786, 9.674, 21.56], [5.485, 2.163, 19.357], [7.036, 5.538, 21.846], [10.539, 6.905, 23.318], [10.534, 1.656, 23.33], [7.0, 0.532, 19.776], [1.785, 9.669, 21.561], [9.273, 3.387, 18.474], [4.517, 6.151, 17.294], [1.786, 8.197, 22.95], [5.384, 0.633, 17.676], [3.421, 4.334, 17.896], [8.787, 4.424, 21.564], [8.615, 9.734, 13.756], [7.194, 2.251, 17.66], [6.919, 4.43, 16.106], [3.986, 9.676, 18.189], [5.294, 1.698, 21.369], [8.786, 6.952, 21.364], [3.533, 9.345, 23.38], [0.722, 9.907, 15.339], [3.585, 10.914, 19.784], [3.208, 8.786, 16.582], [5.264, 4.172, 14.861], [1.786, 2.95, 22.955], [7.376, 4.369, 18.148], [5.286, 8.198, 22.953], [0.21, 5.631, 19.654], [6.936, 0.56, 15.537], [10.538, 5.536, 21.847], [3.537, 6.903, 23.322], [1.791, 6.946, 21.364], [10.535, 9.346, 23.377], [3.536, 10.783, 21.852], [1.924, 1.617, 19.197], [7.036, 6.906, 23.321], [7.037, 9.347, 23.379], [8.787, 1.704, 21.369], [10.577, 4.666, 17.759], [1.788, 4.417, 21.56], [10.117, 1.722, 15.295], [3.538, 4.097, 23.377], [3.537, 5.535, 21.847], [8.786, 8.202, 22.948], [5.288, 2.952, 22.951], [3.539, 1.655, 23.321], [8.638, 1.66, 19.312], [1.782, 1.697, 21.372], [6.971, 6.035, 19.432], [3.433, 8.164, 19.373], [7.037, 10.79, 21.854], [9.278, 10.235, 15.486], [10.517, 0.844, 19.642], [8.837, 5.872, 17.488], [8.787, 2.951, 22.955], [5.738, 8.439, 18.126], [0.459, 8.167, 18.405], [7.041, 1.657, 23.329], [2.444, 0.574, 17.582], [1.816, 5.847, 17.522], [1.749, 6.967, 19.287], [1.074, 7.732, 15.868], [4.439, 0.912, 14.468], [8.709, 7.961, 18.694], [3.868, 3.47, 16.129], [7.693, 5.415, 12.82], [2.526, 1.237, 11.177], [7.175, 3.158, 19.901], [3.064, 6.9, 12.875], [8.056, 6.375, 15.226], [1.51, 3.2, 17.919], [5.614, 6.095, 14.618], [2.28, 1.193, 15.449], [5.744, 0.525, 10.167], [5.583, 8.924, 14.894], [5.267, 1.747, 12.678], [8.366, 10.572, 17.552]]}, "run_times": ["melt and quench of 2 cells with the learned potential PET-MAD, 64 runs (160 atoms): 3,018 to 5,734 s each on 4 vCPUs (AMD EPYC, Intel Xeon).", "r²SCAN relaxation, 128 runs (160 atoms): 147 to 932 s each on 16 vCPUs (AMD EPYC, Intel Xeon).", "HSE06 single point, 4 runs (160 atoms): 391 to 880 s each on 16 vCPUs (AMD EPYC, Intel Xeon)."]}